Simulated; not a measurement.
{"formula": "NiUS3", "space_group": "Pnma", "property": "electric field gradients and quadrupole couplings", "method": {"name": "r²SCAN", "program": "our DFT code", "known_error": "In our tests on 74 crystals, none a known magnet or with a U, 83 quadrupole couplings lay typically 10% from the measured ones, but small ones can be far off, and in four salts with nearly degenerate d orbitals Fe's Mössbauer splittings were mostly 1.6 to 3 times too large."}, "notes": ["The gradients are for atoms at rest. Vzz is the tensor's principal value of largest size. A coupling is the size of eQVzz/h, for the isotope's tabulated quadrupole moment Q (Stone, IAEA, INDC(NDS)-0833, 2021). A site's number counts its element's sites in the structure's order.", "Spin–orbit coupling is left out, which can move the gradients at and beside U. In our tests it moved some heavy elements' by next to nothing, and Bi's in Bi₂Se₃ by over half.", "The gradient at Ni is less sure than the known error says. In our repeats of gradients over 0.3 × 10²¹ V/m² that passed our other checks, our DFT code's and VASP's sizes differed by over a quarter at 17 of 48 sites of Ni and 12 of 44 of Ir, against 4% of all others.", "The gradients are those of the magnetic state, whose order, uneven filling of the orbitals or slight distortion can give a site a gradient or an asymmetry that the structure's symmetry forbids. Where it makes a site's atoms differ, the largest is given. An NQR line leaves out the hyperfine field of that order, which would split it.", "The remaining notes are on the crystal's structure and ground state.", "A partly filled 5f shell has several states in r²SCAN, and a calculation can end in one that is up to 0.1 eV per atom above the lowest, with another gap and another ranking of the magnetic orders.", "The ground state's moments on uranium are the spins alone, without the orbital moments that spin–orbit coupling brings. The real moments on uranium, and their order, may be quite different, or they may vanish.", "r²SCAN puts the filled 5f levels of uranium too high and the empty ones too low, which can close a gap, and then makes its magnetic order unreliable.", "r²SCAN can give a metal moments that are too large, or that the real one lacks, and can choose the wrong order."], "caution": "Some of these results are doubtful; see the notes after them.", "structure": {"cell": {"a": 7.602, "b": 8.297, "c": 5.91}, "sites": [["Ni", "4a", 0, 0, 0], ["U", "4c", 0.1243, 0.25, 0.4344], ["S", "4c", 0.4581, 0.25, 0.6335], ["S", "8d", 0.1539, 0.5494, 0.6854]], "relaxed_in": "r²SCAN", "starting_structure": "a calculated one from the Materials Project"}, "values": {"sites": {"Ni": {"Vzz_1e21_V_per_m2": -12.3, "asymmetry": 0.16, "isotope": "61Ni", "quadrupole_coupling_size_MHz": 48.1, "highest_NQR_line_MHz": 24.1}, "U": {"Vzz_1e21_V_per_m2": null}, "S1": {"Vzz_1e21_V_per_m2": 7.34, "asymmetry": 0.84, "Vzz_axis": "along b", "isotope": "33S", "quadrupole_coupling_size_MHz": 12.3, "highest_NQR_line_MHz": 6.85}, "S2": {"Vzz_1e21_V_per_m2": 7.63, "asymmetry": 0.13, "Vzz_axis": "towards a neighbouring Ni", "isotope": "33S", "quadrupole_coupling_size_MHz": 12.8, "highest_NQR_line_MHz": 6.42}}}, "ground_state": {"method": "r²SCAN", "program": "our DFT code", "energy_above_hull_meV_per_atom": 29, "magnetic_order": "ferromagnetic"}, "notes_on_the_results": {"notes": ["In 10²¹ V/m², Vzz comes out as +9.94 (asymmetry 0.69) at U. That isn't given as a value, since the f shell may be partly filled, and this calculation can't be relied on for which of its orbitals are filled.", "By Löwdin's projections, S1's p orbital along the axis of Vzz holds 1.44 electrons, and the two across it 1.57 each on average; S2's p orbital along the axis of Vzz holds 1.45 electrons, and the two across it 1.54 each on average. These counts move charge from anions to cations, so they compare only between sites with like neighbours, and to about 0.03 electron. In our tests an imbalance of under 0.2 electron followed the gradient poorly.", "At Ni, a coarser mesh of k-points may change the gradient by up to a quarter, or by 0.04 × 10²¹ V/m² where it is small.", "Where the asymmetry is near 1, Vzz's sign and axis say little.", "The remaining notes are on the crystal's structure and ground state.", "The ground state's bands, in r²SCAN, touch or overlap only slightly, and that functional can close a real gap.", "Spin–orbit coupling takes the ground state's density of states at the Fermi level from 0.07 to 0.09 per eV per atom."]}, "run_times": {"this_property": ["Our DFT code, r²SCAN single point with electric field gradients, 2 runs (20 atoms, spin-polarised): 2.3 min (240 k-points) and 4.2 min (504 k-points) on 16 vCPUs (AMD EPYC).", "Our DFT code, r²SCAN single point (20 atoms, 240 k-points, spin-polarised): 2.4 min on 16 vCPUs (AMD EPYC).", "Together these used 2.4 vCPU-hours."]}}